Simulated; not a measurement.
{"material": "amorphous SiO₂/largely crystalline HfO₂ with an oxide layer of 75% Ho and 25% Nb", "family": "dipole layers between amorphous silica and largely crystalline hafnia", "design": {"dopant": "Nb", "codopant": "Ho", "share": 75}, "added_cations_1e14_per_cm2": {"Ho": 5.44, "Nb": 1.81}, "method": "Learned potentials made this structure. NEP89 quenched the two films, and PET-MAD relaxed them, and then, with every mass set to 25 u, melted the middle of the stack at 5000 K, held it at 3200 K for 4.5 ps, cooled it to 1400 K in 9 ps and then to 100 K, and relaxed it. r²SCAN in our DFT code at 500 eV (PAW, Γ point, dipole correction) then relaxed it for up to 12 steps, towards 0.12 eV/Å. Atoms tagged 0 stayed where the potentials put them, and those tagged 2 moved as one body. The undoped stacks' and crystalline oxides' values were calculated beforehand in our DFT code, with the same PAW files. A threshold shift is the vacuum step of a blank, which is the same stack with a layer of HfO₂, less this stack's. The learned potential is poor for open 4f shells, so it melted Y in place of Ho, and only the DFT relaxation tells the two apart. There Ho is trivalent, with its 4f electrons held in the core, so their levels are left out of the gap.", "check_against_measurements": "This method missed its check: for six elements, differences between mean shifts were 0.32 V off, where 0.25 was allowed and predicting no change gives 0.44. That supports a large change's direction, and not its size. The other quantities are unchecked. No measured shift was compared for Ho. No measured shift was compared for Nb.", "limits": "There is no silicon channel, gate metal or fixed charge, and the layer was put at the interface by hand. The potentials have no explicit long-range electrostatics. PET-MAD's energies favour large dipoles more than r²SCAN's do, so it probably exaggerates differences between layers. The slab's free faces can set its gap. The melt's height is fixed by an assumed volume for each oxide, which the added thickness mostly repeats.", "note": "This is one small glass. Its step scatters from glass to glass by 0.6 to 1.2 V, depending on the layer, so only the mean of many is a prediction. A state's shares are as our DFT code divides it among the atoms, and another division would give other shares.", "caution": "Some of these results are doubtful; see the notes after them.", "zero_of_the_shifts": "The blank only adds HfO₂ to HfO₂, which should shift nothing, yet its vacuum step lies 0.26 ± 0.05 V from that of the stack with no layer, for an unknown cause. So the zero of these shifts is unsure by about that much, and those from the blank were mostly more negative than the measured ones.", "threshold_shift_of_all_cells_V": {"mean": -0.393, "standard_error": 0.077, "cells": 127, "mean_from_the_stack_with_no_layer": -0.137}, "r2SCAN": {"vacuum_step_hafnia_less_silica_eV": -1.123, "slab_gap_eV": 3.361, "highest_filled_state_shares": {"O": 0.96, "Si": 0.01, "Hf": 0.01, "Nb": 0.0, "Ho": 0.02}, "lowest_empty_state_shares": {"O": 0.35, "Si": 0.01, "Hf": 0.05, "Nb": 0.57, "Ho": 0.01}, "threshold_shift_V": -0.259, "largest_force_left_eV_per_angstrom": 0.103, "dopants": {"Ho": {"effective_coordination_number": 5.64, "oxygen_bond_angstrom": 2.247, "share_of_its_oxygens_on_Si": 0.33, "share_of_its_oxygens_on_Hf": 0.59}, "Nb": {"effective_coordination_number": 4.86, "oxygen_bond_angstrom": 1.916, "share_of_its_oxygens_on_Si": 0.6, "share_of_its_oxygens_on_Hf": 0.3}}, "Si_O_Si_bridges": 41, "oxygens_on_one_Si": 14, "O_O_bonds": 0}, "structure_from_the_learned_potentials": {"cell_angstrom": [10.5, 10.5, 29.0], "elements": "O O O O O O O O Si O Si O O O Si O Si O O Si O Si O O Si Si Si O O O Si O O O Si O Si O O O Si O O O O O O O O Si Si Si Si O Si O O O O Si O O Si O Si O Si O O O Si Si Hf O O Hf Hf O O O O Hf O O O O O Hf O Hf O O O O Hf O O Hf O Hf O Hf O O O O O O Hf O O O O Hf Hf Hf O Hf O O Hf O O O Hf O Hf O O O Hf Hf O O Hf O Hf O O O Hf O Hf O O Nb O Ho Nb O O O Ho O Ho Ho O O Ho O O O O O Ho O", "tags": "0010101011011011001010000001111001010101011010001010001011110011101010112121222212122121111211212112121222112222121121221121221221221121111212111111111111111111111111", "positions_angstrom": [[5.346, 7.885, 5.44], [6.791, 5.822, 5.841], [6.033, 0.329, 9.996], [0.037, 2.566, 6.656], [4.984, 7.316, 14.732], [3.437, 4.273, 8.075], [9.208, 7.198, 9.896], [1.665, 0.792, 5.688], [3.745, 8.791, 11.313], [7.758, 2.216, 10.302], [1.586, 2.216, 6.45], [7.528, 5.296, 10.096], [0.112, 8.78, 11.179], [2.336, 8.826, 7.187], [7.553, 0.813, 9.517], [1.871, 3.617, 10.008], [7.77, 0.373, 6.289], [4.191, 5.452, 5.817], [9.229, 9.967, 14.945], [1.474, 7.513, 7.663], [5.116, 1.848, 11.97], [8.383, 5.905, 6.11], [7.542, 0.557, 7.884], [5.347, 9.317, 7.637], [9.937, 8.491, 5.9], [5.214, 8.133, 8.751], [2.143, 9.734, 5.826], [10.452, 3.482, 11.867], [4.977, 8.397, 12.273], [4.005, 8.199, 9.808], [9.658, 10.116, 11.304], [5.153, 6.782, 7.836], [8.458, 3.424, 7.976], [9.016, 1.987, 13.355], [2.932, 2.97, 8.89], [3.634, 10.395, 11.053], [5.375, 6.476, 6.239], [7.818, 7.172, 12.084], [8.534, 5.994, 7.736], [2.469, 8.121, 12.1], [9.028, 3.075, 6.478], [5.766, 4.09, 13.025], [9.984, 4.584, 9.518], [8.937, 9.77, 5.99], [0.73, 5.971, 11.236], [9.098, 7.178, 5.364], [3.725, 9.862, 5.384], [1.899, 6.135, 6.883], [8.813, 10.331, 9.935], [8.52, 4.809, 8.846], [5.043, 8.722, 13.888], [2.922, 4.879, 6.644], [5.168, 9.394, 6.008], [10.449, 7.977, 7.355], [8.633, 6.709, 13.478], [0.84, 8.941, 5.121], [6.588, 7.841, 9.686], [0.178, 0.831, 11.693], [8.501, 10.047, 12.436], [0.058, 2.057, 12.769], [6.382, 10.398, 5.575], [2.355, 1.893, 7.837], [0.239, 7.354, 10.398], [4.088, 2.159, 9.649], [5.174, 2.6, 13.408], [8.192, 1.866, 5.781], [4.72, 1.043, 10.646], [2.261, 3.598, 5.852], [1.401, 7.354, 9.264], [8.988, 4.465, 5.626], [0.594, 4.391, 10.662], [7.705, 6.966, 10.463], [3.996, 2.392, 23.454], [9.356, 7.673, 19.99], [2.708, 4.145, 23.824], [5.544, 7.629, 18.666], [1.331, 4.144, 22.354], [0.209, 9.394, 22.057], [7.989, 5.887, 21.863], [7.983, 9.389, 21.862], [6.897, 4.199, 20.171], [3.993, 9.392, 23.454], [1.594, 9.317, 18.262], [5.462, 5.893, 22.056], [5.147, 7.642, 23.875], [1.716, 6.035, 18.133], [2.735, 9.392, 21.871], [8.179, 2.341, 19.614], [4.132, 0.697, 19.565], [0.397, 4.135, 18.461], [6.802, 2.399, 18.165], [7.953, 7.641, 23.815], [9.383, 0.489, 19.562], [4.035, 4.022, 19.572], [1.33, 7.645, 22.355], [9.726, 5.868, 18.167], [2.702, 0.642, 23.825], [3.019, 9.436, 19.736], [1.584, 7.602, 20.219], [3.999, 5.892, 23.452], [6.931, 0.56, 20.182], [6.582, 4.144, 22.349], [3.812, 1.187, 16.612], [10.394, 7.645, 23.879], [5.149, 4.143, 23.876], [2.705, 7.645, 23.827], [1.733, 2.406, 18.387], [1.551, 4.28, 20.182], [9.242, 9.392, 23.446], [2.739, 5.896, 21.87], [0.211, 2.395, 22.058], [5.458, 9.395, 22.059], [4.112, 7.69, 20.116], [9.244, 2.394, 23.447], [8.174, 8.934, 16.244], [2.338, 2.274, 15.544], [5.145, 0.644, 23.878], [3.03, 2.316, 19.861], [7.952, 0.645, 23.811], [10.392, 0.643, 23.875], [0.304, 7.578, 18.604], [9.566, 8.962, 17.669], [7.955, 4.146, 23.824], [6.814, 7.667, 20.263], [6.575, 0.644, 22.346], [7.985, 2.401, 21.863], [8.158, 9.401, 19.752], [0.214, 5.895, 22.062], [10.396, 4.142, 23.877], [1.601, 0.593, 20.192], [1.328, 0.644, 22.353], [9.243, 5.891, 23.449], [1.182, 0.715, 16.36], [1.771, 3.99, 16.361], [6.578, 7.644, 22.345], [4.272, 9.114, 17.928], [2.985, 5.904, 19.741], [6.943, 6.123, 18.174], [1.162, 2.112, 13.892], [2.737, 2.39, 21.872], [8.258, 5.821, 19.734], [5.459, 2.395, 22.058], [0.492, 0.797, 18.282], [9.385, 4.082, 19.89], [1.912, 7.714, 15.347], [1.618, 7.18, 13.569], [7.964, 7.283, 14.884], [6.216, 5.56, 14.61], [7.807, 0.357, 14.052], [2.405, 5.628, 13.845], [6.496, 9.472, 13.975], [10.206, 7.092, 13.496], [5.637, 0.578, 17.689], [7.16, 0.156, 16.066], [3.053, 5.725, 16.139], [7.757, 3.402, 12.122], [6.555, 1.907, 14.001], [9.733, 2.459, 18.052], [5.697, 4.3, 18.151], [8.265, 5.131, 13.521], [3.843, 2.616, 14.246], [4.264, 6.158, 18.091], [5.032, 4.648, 16.068], [6.957, 9.066, 18.055], [2.796, 9.687, 16.254], [3.862, 9.66, 14.394]]}, "structure_after_r2SCAN": {"cell_angstrom": [10.5, 10.5, 29.0], "elements": "O O O O O O O O Si O Si O O O Si O Si O O Si O Si O O Si Si Si O O O Si O O O Si O Si O O O Si O O O O O O O O Si Si Si Si O Si O O O O Si O O Si O Si O Si O O O Si Si Hf O O Hf Hf O O O O Hf O O O O O Hf O Hf O O O O Hf O O Hf O Hf O Hf O O O O O O Hf O O O O Hf Hf Hf O Hf O O Hf O O O Hf O Hf O O O Hf Hf O O Hf O Hf O O O Hf O Hf O O Nb O Ho Nb O O O Ho O Ho Ho O O Ho O O O O O Ho O", "tags": "0010101011011011001010000001111001010101011010001010001011110011101010112121222212122121111211212112121222112222121121221121221221221121111212111111111111111111111111", "positions_angstrom": [[5.346, 7.885, 5.44], [6.791, 5.822, 5.841], [6.061, 0.316, 9.983], [0.037, 2.566, 6.656], [4.998, 7.318, 14.527], [3.437, 4.273, 8.075], [9.212, 7.197, 9.89], [1.665, 0.792, 5.688], [3.832, 8.829, 11.258], [7.815, 2.175, 10.284], [1.586, 2.216, 6.45], [7.531, 5.289, 10.082], [0.121, 8.768, 11.196], [2.336, 8.826, 7.187], [7.586, 0.782, 9.503], [1.887, 3.608, 10.009], [7.77, 0.373, 6.289], [4.191, 5.452, 5.817], [9.406, 9.854, 14.646], [1.474, 7.513, 7.663], [4.984, 1.821, 11.907], [8.383, 5.905, 6.11], [7.542, 0.557, 7.884], [5.347, 9.317, 7.637], [9.937, 8.491, 5.9], [5.214, 8.133, 8.751], [2.143, 9.734, 5.826], [10.466, 3.48, 11.81], [5.16, 8.537, 12.137], [4.01, 8.151, 9.787], [9.669, 10.121, 11.245], [5.153, 6.782, 7.836], [8.458, 3.424, 7.976], [9.17, 2.003, 13.372], [2.932, 2.97, 8.89], [3.615, 10.393, 10.904], [5.375, 6.476, 6.239], [7.813, 7.124, 12.06], [8.534, 5.994, 7.736], [2.589, 8.127, 12.036], [9.028, 3.075, 6.478], [5.806, 4.108, 12.79], [10.005, 4.613, 9.489], [8.937, 9.77, 5.99], [0.767, 5.98, 11.206], [9.098, 7.178, 5.364], [3.725, 9.862, 5.384], [1.899, 6.135, 6.883], [8.875, 10.301, 9.845], [8.52, 4.809, 8.846], [5.228, 8.764, 13.769], [2.922, 4.879, 6.644], [5.168, 9.394, 6.008], [10.449, 7.977, 7.355], [8.711, 6.605, 13.375], [0.84, 8.941, 5.121], [6.604, 7.844, 9.661], [0.207, 0.825, 11.621], [8.437, 10.129, 12.299], [0.174, 2.062, 12.687], [6.382, 10.398, 5.575], [2.355, 1.893, 7.837], [0.239, 7.363, 10.376], [4.143, 2.173, 9.564], [5.204, 2.65, 13.258], [8.192, 1.866, 5.781], [4.72, 1.036, 10.561], [2.261, 3.598, 5.852], [1.405, 7.368, 9.259], [8.988, 4.465, 5.626], [0.612, 4.402, 10.627], [7.703, 6.954, 10.434], [4.153, 2.315, 22.99], [9.519, 7.584, 19.579], [2.864, 4.068, 23.36], [5.681, 7.546, 18.249], [1.488, 4.067, 21.89], [0.366, 9.317, 21.593], [8.146, 5.81, 21.399], [8.14, 9.312, 21.399], [7.042, 4.145, 19.727], [4.15, 9.315, 22.99], [1.723, 9.241, 17.871], [5.619, 5.816, 21.592], [5.304, 7.565, 23.411], [1.878, 6.018, 17.716], [2.892, 9.315, 21.407], [8.344, 2.297, 19.167], [4.28, 0.606, 19.248], [0.552, 4.072, 17.958], [6.943, 2.369, 17.753], [8.11, 7.564, 23.351], [9.518, 0.449, 19.205], [4.176, 3.926, 19.109], [1.487, 7.568, 21.892], [9.883, 5.815, 17.71], [2.859, 0.565, 23.361], [3.173, 9.338, 19.32], [1.742, 7.527, 19.781], [4.156, 5.815, 22.988], [7.042, 0.461, 19.671], [6.739, 4.067, 21.885], [3.96, 1.141, 16.45], [10.55, 7.568, 23.415], [5.306, 4.066, 23.412], [2.862, 7.568, 23.363], [1.895, 2.286, 17.84], [1.7, 4.165, 19.692], [9.398, 9.315, 22.982], [2.896, 5.819, 21.406], [0.368, 2.318, 21.594], [5.614, 9.318, 21.595], [4.274, 7.598, 19.715], [9.4, 2.316, 22.983], [8.261, 8.891, 15.895], [2.444, 2.237, 15.448], [5.302, 0.567, 23.414], [3.154, 2.229, 19.381], [8.109, 0.568, 23.348], [10.549, 0.566, 23.412], [0.452, 7.52, 18.188], [9.655, 8.963, 17.367], [8.111, 4.069, 23.36], [6.98, 7.605, 19.802], [6.732, 0.567, 21.882], [8.142, 2.324, 21.399], [8.323, 9.322, 19.295], [0.371, 5.818, 21.599], [10.553, 4.065, 23.414], [1.73, 0.549, 19.73], [1.485, 0.567, 21.89], [9.4, 5.814, 22.985], [1.319, 0.572, 15.973], [1.775, 4.029, 16.075], [6.734, 7.567, 21.882], [4.406, 9.052, 17.566], [3.134, 5.82, 19.308], [7.081, 6.046, 17.732], [1.348, 2.135, 13.719], [2.894, 2.313, 21.408], [8.412, 5.751, 19.275], [5.616, 2.318, 21.594], [0.592, 0.676, 17.887], [9.524, 4.023, 19.417], [2.048, 7.671, 15.096], [1.674, 7.098, 13.362], [8.035, 7.138, 14.771], [6.255, 5.595, 14.322], [7.981, 0.472, 13.986], [2.489, 5.555, 13.596], [6.703, 9.354, 14.154], [10.257, 7.013, 13.396], [5.806, 0.524, 17.479], [7.528, 0.365, 15.884], [3.168, 5.689, 15.812], [7.826, 3.332, 12.09], [6.654, 1.959, 13.716], [9.885, 2.37, 17.617], [5.842, 4.231, 17.743], [8.349, 5.035, 13.394], [3.953, 2.688, 14.204], [4.41, 6.081, 17.697], [5.124, 4.611, 15.715], [7.041, 9.02, 17.615], [2.968, 9.642, 15.94], [4.073, 9.782, 14.16]]}, "notes_on_the_results": {"known_limit": "Where our DFT code holds a lanthanide's 4f shell in the core, it uses pslibrary's PAW files with an added f projector. That projector was set by agreement with VASP, so a repeat in VASP isn't wholly independent. "}, "run_times": ["melt and quench of 2 cells with the learned potential PET-MAD, 64 runs (166 atoms): 2,017 to 4,886 s each on 4 vCPUs (AMD EPYC, Intel Xeon).", "r²SCAN relaxation in our DFT code, 128 runs (166 atoms): 128 to 1,450 s each on 16 vCPUs (AMD EPYC, Intel Xeon).", "HSE06 single point in our DFT code, 4 runs (166 atoms): 413 to 630 s each on 16 vCPUs (AMD EPYC)."]}